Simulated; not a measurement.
{"formula": "NaPdPu2S4", "space_group": "Cmcm", "property": "orbital make-up of the electronic states", "method": {"name": "r²SCAN, with Löwdin's projections of the states", "program": "our DFT code", "known_error": "In our tests on 61 crystals, our DFT code and VASP agreed within 0.05 eV on a centre and 1 point on a share nine times in ten, but another choice of orbitals often changes a share by 10 to 60% of itself, and typically moves a centre by 0.1 eV, or by 0.3 for an early metal's d and 0.7 for a metal's p."}, "notes": ["Our DFT code projects the states on free atoms' orbitals, made orthogonal by Löwdin's method, and our own script averages over energy, so counts and shares are approximate.", "A shell's centre is the mean energy of the middle 80% of its filled states, over all its element's atoms, and its marks are the means around their 10% and 90% points. Its count includes its share of the bonds, so a formally empty shell has one too.", "Energies are from the Fermi level, and states are counted down to −12 eV, or −17 for Pu 6d and S 3p. A shell may have gaps between its marks, so its centre is a mean and needn't be a level. Weight in a distant band can pull a mark far out, and the centre too.", "In reality the 5f states of Pu are much changed by spin–orbit coupling and by correlation, which are left out, so their figures are only a rough guide.", "Densities of states are of both spins, and are converged to about 5%, except beside narrow peaks and in dips. Those at the Fermi level are averaged over about 0.1 eV, so beside a steep edge they take in its tail.", "The rest of the states lies in shells that aren't named, such as most elements' outer s, or in no orbital, as between the atoms. Most metals' empty p shells aren't projected on, so their neighbours' counts and shares take in part of that weight.", "The d shell of Pu is wide enough to take in part of the neighbours' states, so its weight in the filled states and at the Fermi level can be too high.", "The remaining notes are on the crystal's structure and ground state.", "A partly filled 5f shell has several states in r²SCAN, and a calculation can end in one that is up to 0.1 eV per atom above the lowest, with another gap and another ranking of the magnetic orders. In our tests, r²SCAN's volumes for metals with moments on plutonium ran from 6% too small to 10% too large.", "The ground state's moments on plutonium are the spins alone, without the orbital moments that spin–orbit coupling brings. The real moments on plutonium, and their order, may be quite different, and in many such metals they vanish.", "DFT can miss strong correlation in the 5f bands of plutonium, so the real states at the Fermi level may be quite different.", "r²SCAN can give a metal moments that are too large, or that the real one lacks, and can choose the wrong order."], "structure": {"cell": {"a": 3.952, "b": 13.382, "c": 13.798}, "sites": [["Na", "4c", 0, 0.1161, 0.25], ["Pd", "4c", 0, 0.8442, 0.25], ["Pu", "8f", 0, 0.367, 0.0672], ["S", "4a", 0, 0, 0], ["S", "4c", 0, 0.4503, 0.25], ["S", "8f", 0, 0.2705, 0.6105]], "relaxed_in": "r²SCAN", "starting_structure": "a calculated one from the Alexandria database"}, "values": {"filled_shells": {"Pd 4d": {"electrons_per_atom": 9.1, "centre_eV": -2.65, "lower_mark_eV": -4.7, "upper_mark_eV": -0.8}, "Pu 6d": {"electrons_per_atom": 2.2, "centre_eV": null, "lower_mark_eV": null, "upper_mark_eV": -1.3}, "Pu 5f": {"electrons_per_atom": 5.2, "centre_eV": -1.12, "lower_mark_eV": -2.4, "upper_mark_eV": -0.3}, "S 3p": {"electrons_per_atom": 4.5, "centre_eV": -3.33, "lower_mark_eV": -4.9, "upper_mark_eV": -1.3}}, "states_at_the_fermi_level_per_eV_per_atom": 0.65, "mean_states_per_eV_per_atom_in_ranges_from_the_fermi_level": {"−1.5 to 0 eV": 1.14, "−0.3 to 0 eV": 0.72, "0 to 0.3 eV": 0.43, "0 to 1.5 eV": 0.44}, "shares_at_the_fermi_level_percent": {"Pu 5f": 76, "S 3p": 10, "Pd 4d": 9, "Pu 6d": 3, "the rest": 2}, "states_at_the_fermi_level_per_eV_per_atom_of_its_element": {"Pd 4d": 0.46, "Pu 6d": 0.088, "Pu 5f": 1.97, "S 3p": 0.13}}, "ground_state": {"method": "r²SCAN", "program": "our DFT code", "energy_above_hull_meV_per_atom": 78, "magnetic_order": "ferrimagnetic"}, "notes_on_the_results": {"notes": ["Part of Pu 6d lies far down, among the s bands, which pull its lower mark down to −13.0 eV, and can pull its centre too, which comes out at −4.86 eV, so neither is given as a value.", "Within 1.5 eV of the Fermi level the density of states, per eV and atom and averaged over about 0.1 eV, is highest (1.88) at −1.20 eV. It stays above half of that from −1.58 to −0.58 eV, which reaches beyond those 1.5 eV. Within 1.5 eV of the Fermi level it is lowest (0.14) at +1.30 eV."]}, "run_times": {"this_property": ["Our DFT code, r²SCAN single point with density of states (16 atoms, 243 k-points, 1,445-point k-mesh for the density of states, spin-polarised): 8.9 min on 16 vCPUs (Intel Xeon)."]}}